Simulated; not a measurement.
{"formula": "HfCl4", "space_group": "P2/c", "property": "band gap", "method": {"name": "HSE06, without phonons or spin–orbit coupling, but for the values that name the coupling", "program": "dft", "known_error": "In our tests on ten ionic halides to which it gave 4 to 6 eV, HSE06 was 1.1 to 2.6 eV narrower than the measured band gap."}, "notes": ["HSE06's band edges were sought on its k-mesh, at points where the ground state's bands lie at or near their edges, and where its own levels pointed to a narrower gap. So a place that symmetry doesn't fix is usually taken from those bands, and is only rough.", "The change that spin–orbit coupling makes to the gap is from HSE06 made self-consistent with it.", "Coordinates of k are in the reciprocal axes of the conventional cell."], "structure": {"cell": {"a": 6.282, "b": 7.313, "c": 6.172, "beta": 108.92}, "sites": [["Hf", "2e", 0, 0.1646, 0.25], ["Cl", "4g", 0.2292, 0.1094, 0.9966], ["Cl", "4g", 0.2557, 0.3661, 0.4829]], "relaxed_in": "r²SCAN+rVV10", "starting_structure": "a measured one from the Crystallography Open Database"}, "values": {"band_gap_eV": 5.19, "gap_type": "indirect", "valence_top_at": "Γ", "conduction_bottom_at": "near k = (0.37, 0, −0.48)", "least_direct_gap_eV": 5.24, "least_direct_gap_at": "near k = (0.38, 0, −0.46)", "band_gap_with_spin_orbit_eV": 5.17, "least_direct_gap_with_spin_orbit_eV": 5.22}, "ground_state": {"method": "r²SCAN+rVV10", "program": "dft", "energy_above_hull_meV_per_atom": 0, "band_gap_eV": 4.31, "band_gap_with_spin_orbit_eV": 4.28, "magnetic_order": "none"}, "run_times": {"this_property": ["HSE06 single point with band energies, 2 runs (10 atoms): 17 s (3×3×3 k-mesh, bands at 10 k-points) and 18 s (20 k-points, bands at 2 k-points) on 16 vCPUs (AMD EPYC).", "HSE06+SOC single point with band energies (10 atoms, 20 k-points, bands at 2 k-points): 2.0 min on 16 vCPUs (AMD EPYC).", "Together these used 42 vCPU-minutes."]}}